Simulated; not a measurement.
{"formula": "Ag2CdSiTe2Se2", "space_group": "C2", "property": "surface energy and band edges", "of": {"face": "(1 1 0)", "terminations": ["half a plane of Cd, with Te at 0.78 Å beneath it as cut", "half a plane of Cd, with Se at 0.92 Å beneath it as cut"]}, "method": {"name": "r²SCAN+rVV10 on a slab, with HSE06 for the band edges that are marked so", "program": "dft", "known_error": "In our tests on ten faces, ionisation energies were on average 0.4 eV off in HSE06 and 0.8 in r²SCAN, and up to 1.1 and 1.7 too low (MgO), and seven faces' affinities 0.3 and 0.4 eV off on average, and up to 0.9 and 1.2; the surface energy is untested."}, "notes": ["The band edges are the crystal's own, and leave out the face's states in the gap, which either side may hold.", "The cut leaves half of one plane on each side, and a face that ends in a whole plane can have very different values.", "The cut breaks 2.4 Ag–Se (2.61 Å), 2.4 Ag–Te (2.78 Å), 2.4 Cd–Se (2.71 Å) and 2.4 Cd–Te (2.83 Å) bonds per nm², for the two new faces together.", "The slab's two sides differ, so its energy and stress are their means, and any pair of numbers is in the order of the terminations.", "The slab is bare and stoichiometric. A learned potential (PET-OMat) chose its cut and starting positions, from which r²SCAN+rVV10 relaxed it, with its middle held. A reconstruction may have been missed.", "The remaining notes are on the crystal's structure and ground state.", "r²SCAN+rVV10 puts Cu's and Ag's filled d levels too high, so such a compound's gap is typically 0.6 to 1.1 eV too narrow, and can close.", "With spin–orbit coupling a gap in r²SCAN+rVV10 is usually too narrow, so it needn't be nearer the real one than the gap without."], "caution": "Some of these results are doubtful; see the notes after them.", "structure": {"cell": {"a": 13.541, "b": 6.044, "c": 6.004, "beta": 114.75}, "sites": [["Ag", "4c", 0.2487, 0, 0.2842], ["Cd", "2a", 0, 0.533, 0], ["Si", "2b", 0, 0.051, 0.5], ["Te", "4c", 0.1277, 0.8039, 0.8387], ["Se", "4c", 0.1102, 0.253, 0.3738]], "relaxed_in": "r²SCAN+rVV10", "starting_structure": "a calculated one from the Open Quantum Materials Database", "slab": {"atoms": 64, "thickness_A": 21.7, "surface_cell": {"a": 7.41, "b": 11.45, "gamma": 104.3}}}, "values": {"mean_surface_energy_J_per_m2": 0.44, "ionisation_energy_eV": [5.22, 5.45], "electron_affinity_eV": [4.41, 4.63], "ionisation_energy_hse06_eV": [5.55, 5.77], "electron_affinity_hse06_eV": [4.22, 4.43], "filled_surface_states_above_valence_top_eV": 0.2, "mean_tensile_surface_stress_averaged_over_directions_N_per_m": 0.0, "outer_atoms_move_out_from_slab_middle_A": [{"Cd": -1.56}, {"Cd": -1.85}]}, "ground_state": {"method": "r²SCAN+rVV10", "program": "dft", "energy_above_hull_meV_per_atom": 60, "magnetic_order": "none"}, "notes_on_the_results": {"notes": ["Relaxing forms new Ag–Cd bonds of 2.91 Å.", "It moves Cd atoms by up to 2.1 Å, so the values are of a face that has rearranged, and may no longer end as it was cut.", "The values leave out spin–orbit coupling, which takes the crystal's gap from 0.81 to 0.70 eV, and can move both band edges."]}, "run_times": {"this_property": ["The learned potential PET-OMat, first guess at the structure, which DFT may not use (8 atoms): 12 s on 4 vCPUs (AMD EPYC).", "The learned potential PET-OMat, screening and relaxations of candidate slabs, 3 runs (at most 128 atoms): from 58 s (1 face) to 6.3 min (15 faces) on 16 vCPUs (AMD EPYC), summing to 8.8 min.", "r²SCAN+rVV10 relaxation in a fixed cell, 10 runs (cell with vacuum): from 50 s (24 atoms, 16 k-points, 6 steps) to 4.9 min (48 atoms, 8 k-points, 17 steps) on 16 vCPUs (AMD EPYC), summing to 23 min.", "r²SCAN+rVV10 single point, 26 runs: from 20 s (16 atoms, 105 k-points) to 5.0 min (64 atoms, 40 k-points, cell with vacuum) on 16 vCPUs (AMD EPYC), summing to 41 min.", "r²SCAN+rVV10 single point, 2 runs: 31 s (24 atoms, 9 k-points, cell with vacuum) and 39 s (8 atoms, 150 k-points) on 4 vCPUs (AMD EPYC).", "r²SCAN+rVV10 single point with band energies, 5 runs (cell with vacuum): from 62 s (32 atoms, 25 k-points, bands at 16 k-points) to 4.1 min (64 atoms, 12 k-points, bands at 17 k-points) on 16 vCPUs (AMD EPYC), summing to 15 min.", "r²SCAN+rVV10 single point with band energies, 2 runs (8 atoms, bands at 1 k-point): 17 s (75 k-points) and 20 s (100 k-points) on 4 vCPUs (AMD EPYC).", "HSE06 single point with band energies (8 atoms, 75 k-points, bands at 2 k-points): 38 s on 16 vCPUs (AMD EPYC).", "HSE06 single point, 4 runs (cell with vacuum): from 69 s (24 atoms, 9 k-points) to 8.3 min (48 atoms, 6 k-points) on 16 vCPUs (AMD EPYC), summing to 24 min.", "Together these used 30 vCPU-hours.", "These runs were for 5 cuts of its faces together."]}}